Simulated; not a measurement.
{"material": "amorphous SiO₂/largely crystalline HfO₂ with an oxide layer of Lu, at 3.6×10¹⁴ cations/cm²", "family": "thinner and thicker dipole layers between amorphous silica and largely crystalline hafnia", "design": {"dopant": "Lu", "codopant": null, "share": 50, "cations": 4}, "added_cations_1e14_per_cm2": {"Lu": 3.63}, "method": "Learned potentials made this structure. NEP89 quenched the two films, and PET-MAD relaxed them, and then, with every mass set to 25 u, melted the middle of the stack at 5000 K, held it at 3200 K for 4.5 ps, cooled it to 1400 K in 9 ps and then to 100 K, and relaxed it. r²SCAN at 500 eV (PAW, Γ point, dipole correction) then relaxed it for up to 12 steps, towards 0.12 eV/Å. Atoms tagged 0 stayed where the potentials put them, and those tagged 2 moved as one body. The undoped stacks' and crystalline oxides' values were calculated beforehand in the DFT code, with the same PAW files. A threshold shift is the vacuum step of a blank, which is the same stack with a layer of HfO₂, less this stack's. The blank's layer has as many cations as this one. What HSE06 adds to the blank is taken from a blank with eight. No cell was tested for whether bonds still join the silica to the hafnia.", "check_against_measurements": "At this dose the method failed its check. With La, Al and Y, mean shifts from the blank were 0.165 V off, where predicting no shift gives 0.166, though the three came out in the measured order. From the stack with no layer, which wasn't the check's zero, they were 0.05 V off. The measured values were interpolated or scaled from other doses, and the other elements and quantities are unchecked at this one. No measured shift was compared for Lu.", "limits": "There is no silicon channel, gate metal or fixed charge, and the layer was put at the interface by hand. The potentials have no explicit long-range electrostatics. PET-MAD's energies favour large dipoles more than r²SCAN's do, so it probably exaggerates differences between layers. The slab's free faces can set its gap. The melt's height is fixed by an assumed volume for each oxide, which the added thickness mostly repeats.", "note": "This is one small glass. Its step scatters from glass to glass by 0.6 to 1.2 V, depending on the layer, so only the mean of many is a prediction. A state's shares are as the DFT code divides it among the atoms, and another division would give other shares.", "zero_of_the_shifts": "The blank only adds HfO₂ to HfO₂, which should shift nothing, yet its vacuum step lies 0.21 ± 0.05 V from that of the stack with no layer, for an unknown cause. So the zero of these shifts is unsure by about that much, and those from the blank were mostly more negative than the measured ones. This layer's mean shift is negative from the blank and positive from the stack with no layer, so the calculation doesn't show which way it moves a threshold.", "threshold_shift_of_all_cells_V": {"mean": -0.047, "standard_error": 0.087, "cells": 128, "mean_from_the_stack_with_no_layer": 0.166}, "r2SCAN": {"vacuum_step_hafnia_less_silica_eV": -1.867, "slab_gap_eV": 3.648, "highest_filled_state_shares": {"Si": 0.03, "O": 0.92, "Hf": 0.0, "Lu": 0.05}, "lowest_empty_state_shares": {"Si": 0.0, "O": 0.42, "Hf": 0.58, "Lu": 0.0}, "threshold_shift_V": 0.124, "largest_force_left_eV_per_angstrom": 0.09, "dopants": {"Lu": {"effective_coordination_number": 5.15, "oxygen_bond_angstrom": 2.191, "share_of_its_oxygens_on_Si": 0.52, "share_of_its_oxygens_on_Hf": 0.71}}, "Si_O_Si_bridges": 41, "oxygens_on_one_Si": 14, "O_O_bonds": 0}, "structure_from_the_learned_potentials": {"cell_angstrom": [10.5, 10.5, 28.0], "elements": "Si O O O O O O Si O Si O O Si O Si Si O O O O O O O Si O Si Si Si O Si O O Si O Si O O O Si Si O O O O O O Si Si O O O O O O Si Si O O O O O Si Si O O O O Si O Si O Si O Hf Hf O Hf Hf Hf O O Hf Hf O O Hf Hf O Hf O O O O O O O Hf O Hf Hf O O O Hf O O O O O O Hf O O Hf O O O Hf O O O Hf O O O Hf O Hf O O O O O O O Hf Hf O Hf Hf O O O O Lu Lu Lu O O O O Lu O O", "tags": "0001010101010001011001101010100111000001011010011110001100101100101111101222212122212212112121222111122122112211111112222221122111212121122121111111111111", "positions_angstrom": [[4.192, 7.309, 6.428], [10.113, 2.678, 7.104], [5.676, 0.878, 5.306], [3.892, 4.832, 12.413], [7.445, 2.252, 6.812], [4.102, 7.475, 12.4], [2.158, 2.069, 6.583], [5.595, 8.031, 11.995], [2.629, 6.923, 6.201], [2.039, 1.963, 14.628], [1.363, 6.406, 8.529], [2.255, 6.297, 10.98], [7.486, 5.762, 8.763], [6.693, 7.176, 8.65], [5.198, 10.013, 6.126], [8.409, 0.28, 9.992], [8.448, 8.192, 6.562], [7.628, 5.323, 10.324], [8.418, 7.694, 11.33], [10.499, 6.681, 6.161], [5.989, 3.708, 5.439], [3.695, 2.709, 10.801], [0.283, 7.769, 10.574], [3.377, 1.341, 7.379], [10.089, 8.648, 13.152], [1.363, 6.176, 6.901], [0.31, 3.772, 11.654], [5.959, 2.256, 6.189], [6.437, 9.111, 12.792], [1.162, 3.162, 7.265], [6.44, 9.789, 7.147], [7.914, 9.598, 19.026], [0.918, 6.349, 10.099], [7.219, 0.811, 10.906], [8.837, 1.728, 7.409], [5.156, 6.067, 6.069], [8.263, 9.516, 8.965], [6.666, 4.734, 7.809], [5.213, 7.354, 9.267], [8.594, 5.376, 14.461], [4.788, 8.552, 5.522], [5.601, 3.065, 12.767], [4.665, 6.075, 10.126], [4.737, 2.256, 7.289], [7.9, 9.376, 15.089], [1.644, 3.34, 8.82], [6.424, 5.077, 6.215], [6.896, 10.1, 13.988], [5.528, 0.216, 14.47], [6.076, 9.631, 17.247], [1.115, 4.526, 12.873], [8.926, 6.031, 8.079], [8.643, 1.626, 9.017], [3.774, 10.405, 6.795], [4.06, 3.18, 12.338], [7.83, 6.251, 11.662], [4.245, 7.67, 8.026], [7.83, 5.786, 5.714], [5.442, 8.479, 10.438], [1.404, 4.589, 6.578], [7.777, 4.049, 14.914], [9.779, 8.607, 11.561], [8.938, 6.659, 6.569], [8.978, 0.225, 6.797], [9.332, 2.236, 16.145], [2.813, 1.052, 8.876], [0.093, 5.004, 10.53], [2.351, 2.336, 9.909], [1.209, 2.487, 11.063], [3.731, 6.139, 11.478], [8.552, 5.425, 12.823], [8.029, 9.513, 7.355], [8.218, 1.617, 18.428], [9.483, 1.437, 22.267], [4.236, 9.271, 21.166], [0.737, 7.832, 22.69], [5.984, 1.436, 22.267], [0.454, 3.312, 17.189], [9.483, 6.687, 22.266], [6.008, 4.658, 16.688], [2.485, 8.154, 20.873], [7.733, 9.274, 21.169], [2.485, 6.684, 22.263], [4.088, 4.327, 19.092], [0.731, 5.391, 22.632], [0.734, 4.02, 21.164], [7.602, 3.266, 17.032], [7.729, 5.393, 22.639], [2.258, 5.519, 18.634], [0.646, 6.688, 18.752], [7.735, 2.586, 22.693], [9.132, 7.555, 17.033], [5.985, 2.906, 20.878], [9.566, 10.129, 10.99], [7.736, 7.835, 22.694], [4.234, 7.832, 22.692], [7.733, 4.023, 21.167], [0.868, 0.928, 14.165], [9.621, 0.112, 18.444], [6.424, 0.544, 18.616], [0.787, 9.545, 19.059], [2.484, 2.904, 20.872], [4.232, 2.583, 22.692], [7.142, 8.029, 16.603], [7.73, 0.144, 22.642], [9.472, 0.184, 20.682], [1.667, 7.314, 15.26], [7.636, 6.591, 15.002], [0.737, 2.582, 22.691], [2.48, 0.18, 20.681], [2.341, 0.165, 18.362], [1.707, 4.909, 16.804], [6.124, 1.88, 17.044], [3.468, 7.509, 16.192], [2.781, 1.446, 15.968], [3.028, 9.372, 16.932], [9.432, 3.072, 12.065], [0.735, 9.27, 21.165], [9.483, 8.158, 20.878], [5.98, 0.183, 20.682], [0.731, 0.141, 22.634], [4.234, 4.021, 21.164], [2.481, 5.429, 20.68], [7.361, 4.206, 18.917], [3.871, 6.669, 17.94], [5.985, 6.684, 22.266], [5.978, 5.432, 20.68], [5.701, 5.392, 18.52], [0.805, 1.463, 18.066], [3.598, 5.662, 15.023], [4.235, 0.141, 22.637], [10.004, 10.025, 16.469], [5.985, 8.157, 20.878], [4.278, 0.591, 18.625], [9.472, 5.433, 20.681], [9.576, 0.717, 14.938], [1.634, 5.233, 14.674], [9.484, 2.908, 20.878], [2.484, 1.434, 22.264], [9.263, 6.205, 18.516], [4.234, 5.39, 22.636], [7.963, 0.833, 13.637], [9.358, 4.559, 17.369], [0.932, 3.977, 19.059], [10.186, 8.009, 15.194], [5.683, 5.45, 14.702], [4.625, 0.523, 16.238], [3.096, 2.46, 13.475], [1.184, 3.249, 15.18], [6.351, 6.573, 12.301], [5.384, 7.505, 15.619], [7.512, 2.358, 12.196], [10.1, 5.769, 14.894], [7.1, 6.888, 18.315]]}, "structure_after_r2SCAN": {"cell_angstrom": [10.5, 10.5, 28.0], "elements": "Si O O O O O O Si O Si O O Si O Si Si O O O O O O O Si O Si Si Si O Si O O Si O Si O O O Si Si O O O O O O Si Si O O O O O O Si Si O O O O O Si Si O O O O Si O Si O Si O Hf Hf O Hf Hf Hf O O Hf Hf O O Hf Hf O Hf O O O O O O O Hf O Hf Hf O O O Hf O O O O O O Hf O O Hf O O O Hf O O O Hf O O O Hf O Hf O O O O O O O Hf Hf O Hf Hf O O O O Lu Lu Lu O O O O Lu O O", "tags": "0001010101010001011001101010100111000001011010011110001100101100101111101222212122212212112121222111122122112211111112222221122111212121122121111111111111", "positions_angstrom": [[4.192, 7.309, 6.428], [10.113, 2.678, 7.104], [5.676, 0.878, 5.306], [3.759, 4.765, 12.279], [7.445, 2.252, 6.812], [4.053, 7.36, 12.388], [2.158, 2.069, 6.583], [5.552, 7.872, 11.998], [2.629, 6.923, 6.201], [1.825, 1.702, 14.253], [1.363, 6.406, 8.529], [2.155, 6.324, 10.961], [7.486, 5.762, 8.763], [6.693, 7.176, 8.65], [5.198, 10.013, 6.126], [8.34, 0.301, 9.986], [8.448, 8.192, 6.562], [7.608, 5.266, 10.288], [8.296, 7.659, 11.295], [10.499, 6.681, 6.161], [5.989, 3.708, 5.439], [3.656, 2.642, 10.753], [0.16, 7.716, 10.584], [3.377, 1.341, 7.379], [9.889, 8.672, 13.158], [1.363, 6.176, 6.901], [0.201, 3.658, 11.434], [5.959, 2.256, 6.189], [6.427, 8.874, 12.822], [1.162, 3.162, 7.265], [6.44, 9.789, 7.147], [7.589, 8.909, 18.449], [0.832, 6.319, 10.061], [7.129, 0.826, 10.869], [8.837, 1.728, 7.409], [5.156, 6.067, 6.069], [8.263, 9.516, 8.965], [6.666, 4.734, 7.809], [5.213, 7.354, 9.267], [8.61, 4.99, 14.294], [4.788, 8.552, 5.522], [5.51, 3.134, 12.791], [4.602, 6.057, 10.071], [4.737, 2.256, 7.289], [7.675, 9.172, 15.124], [1.644, 3.34, 8.82], [6.424, 5.077, 6.215], [6.753, 9.93, 13.982], [5.353, 0.116, 14.236], [5.599, 9.125, 16.899], [1.066, 4.397, 12.59], [8.926, 6.031, 8.079], [8.643, 1.626, 9.017], [3.774, 10.405, 6.795], [3.987, 3.138, 12.26], [7.805, 6.175, 11.617], [4.245, 7.67, 8.026], [7.83, 5.786, 5.714], [5.417, 8.424, 10.472], [1.404, 4.589, 6.578], [7.827, 3.575, 14.417], [9.64, 8.578, 11.519], [8.938, 6.659, 6.569], [8.978, 0.225, 6.797], [9.256, 1.561, 15.732], [2.813, 1.052, 8.876], [0.019, 4.937, 10.358], [2.313, 2.284, 9.872], [1.113, 2.331, 10.954], [3.635, 6.101, 11.393], [8.66, 5.394, 12.701], [8.029, 9.513, 7.355], [8.024, 0.901, 17.929], [9.258, 0.705, 21.762], [4.01, 8.538, 20.661], [0.511, 7.099, 22.185], [5.759, 0.703, 21.762], [0.333, 2.612, 16.732], [9.258, 5.954, 21.761], [5.98, 4.043, 16.215], [2.26, 7.421, 20.368], [7.508, 8.541, 20.664], [2.26, 5.951, 21.758], [3.927, 3.658, 18.584], [0.506, 4.658, 22.127], [0.509, 3.287, 20.659], [7.534, 2.591, 16.601], [7.504, 4.661, 22.134], [2.159, 4.865, 18.151], [0.544, 6.038, 18.243], [7.51, 1.853, 22.188], [9.062, 7.301, 16.926], [5.759, 2.173, 20.373], [9.468, 10.12, 11.022], [7.51, 7.102, 22.188], [4.008, 7.099, 22.187], [7.508, 3.291, 20.662], [0.958, 0.514, 13.612], [9.401, -0.652, 17.876], [6.144, 0.018, 18.182], [0.565, 8.863, 18.588], [2.259, 2.171, 20.367], [4.007, 1.85, 22.186], [7.003, 7.652, 16.486], [7.504, -0.588, 22.137], [9.247, -0.548, 20.177], [1.644, 6.86, 15.013], [7.659, 6.13, 14.967], [0.511, 1.849, 22.186], [2.255, -0.553, 20.176], [2.068, -0.37, 18.003], [1.743, 4.116, 16.383], [5.89, 1.391, 16.679], [3.484, 7.104, 15.899], [2.35, 1.256, 15.748], [2.829, 8.975, 16.513], [9.314, 2.982, 11.82], [0.51, 8.537, 20.66], [9.258, 7.426, 20.373], [5.754, -0.55, 20.176], [0.506, -0.592, 22.129], [4.009, 3.288, 20.66], [2.256, 4.697, 20.175], [7.177, 3.464, 18.477], [3.774, 6.134, 17.612], [5.759, 5.951, 21.761], [5.753, 4.7, 20.175], [5.572, 4.707, 18.028], [0.472, 0.832, 17.803], [3.589, 5.266, 14.843], [4.01, -0.592, 22.132], [10.194, 9.512, 15.954], [5.76, 7.424, 20.373], [3.982, 0.236, 18.224], [9.247, 4.701, 20.176], [9.674, 0.09, 14.378], [1.623, 4.82, 14.43], [9.259, 2.175, 20.373], [2.259, 0.702, 21.759], [9.157, 5.592, 18.106], [4.009, 4.657, 22.131], [7.864, 0.555, 13.516], [9.228, 3.937, 16.955], [0.758, 3.352, 18.589], [10.156, 7.52, 15.07], [5.641, 5.042, 14.336], [4.236, 0.228, 15.928], [3.037, 2.388, 13.379], [0.76, 2.863, 14.62], [6.307, 6.389, 12.256], [5.376, 7.074, 15.314], [7.453, 2.292, 12.31], [10.104, 5.326, 14.801], [7.002, 6.193, 17.95]]}, "run_times": ["melt and quench of 2 cells with the learned potential PET-MAD, 64 runs (154 atoms): 1,735 to 4,875 s each on 4 vCPUs (AMD EPYC, Intel Xeon).", "r²SCAN relaxation, 128 runs (154 atoms): 93 to 988 s each on 16 vCPUs (AMD EPYC, Intel Xeon).", "HSE06 single point, 4 runs (154 atoms): 385 to 633 s each on 16 vCPUs (AMD EPYC, Intel Xeon)."]}